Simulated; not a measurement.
{"formula": "Rb2NaLuCl6", "space_group": "Fm-3m", "property": "effective masses", "method": {"name": "r²SCAN+rVV10 without spin–orbit coupling or phonons, as the bare bands' conductivity masses, averaged over each edge's carriers at 300 K", "program": "The DFT code and BoltzTraP2 26.3.1", "known_error": "In our tests against HSE06 with spin–orbit coupling, r²SCAN's mean masses were 8% off for the electrons of 12 semiconductors and 13% off for the holes of nine, which were mostly too light."}, "notes": ["The distance to the next band is the least at one k-point, among the states within 0.1 eV of the edge.", "Spin–orbit coupling splits a degenerate valence top, and in our tests on nine cubic crystals made the holes' density-of-states mass 1.8 times lighter.", "The remaining notes are on the crystal's structure and ground state.", "The gap of a halide in r²SCAN+rVV10 is typically 25 to 35% too narrow, by our tests."], "structure": {"cell": {"a": 10.439}, "sites": [["Rb", "8c", 0.25, 0.25, 0.25], ["Na", "4a", 0, 0, 0], ["Lu", "4b", 0.5, 0.5, 0.5], ["Cl", "24e", 0.2551, 0, 0]], "relaxed_in": "r²SCAN+rVV10", "starting_structure": "a calculated one from the Alexandria database"}, "values": {"electron_mass_mₑ": 0.59, "electron_density_of_states_mass_mₑ": 0.53, "effective_density_of_conduction_states_at_300_K_per_cm3": 9.8e+18, "conduction_bottom_at": "Γ", "distance_to_the_next_conduction_band_eV": 0.02, "hole_mass_mₑ": 2.3, "hole_density_of_states_mass_mₑ": 8.6, "effective_density_of_valence_states_at_300_K_per_cm3": 6.3e+20, "valence_top_at": "Γ", "distance_to_the_next_valence_band_eV": 0.0}, "ground_state": {"method": "r²SCAN+rVV10", "program": "dft", "energy_above_hull_meV_per_atom": 8, "magnetic_order": "none"}, "notes_on_the_results": {"notes": ["Three bands meet at the valence top, to within 5 meV.", "The remaining notes are on the crystal's structure and ground state.", "The crystal lies 8 meV per atom above another structure of this formula, one from our own calculations in space group I4/m."]}, "run_times": {"this_property": ["r²SCAN+rVV10 single point with band energies, 3 runs (10 atoms, 3×3×3 k-mesh): from 7 s (bands at 1 k-point) to 18 s (bands at 24 k-points) on 4 vCPUs, summing to 34 s.", "r²SCAN+rVV10 single point with band energies, 4 runs (10 atoms, 3×3×3 k-mesh): from 4 s (bands at 149 k-points) to 20 s (bands at 320 k-points) on 16 vCPUs, summing to 35 s.", "BoltzTraP2, band interpolation and Boltzmann transport (10 atoms, 10 bands, 245 irreducible k-points): 10 s on 4 vCPUs (AMD EPYC).", "Together these used 12 vCPU-minutes."]}}